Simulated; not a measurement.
{"formula": "CsAuO2", "space_group": "Cmcm", "property": "orbital make-up of the electronic states", "method": {"name": "r²SCAN, with Löwdin's projections of the states", "program": "our DFT code", "known_error": "In our tests on 61 crystals, our DFT code and VASP agreed within 0.05 eV on a centre and 1 point on a share nine times in ten, but another choice of orbitals often changes a share by 10 to 60% of itself, and typically moves a centre by 0.1 eV, or by 0.3 for an early metal's d and 0.7 for a metal's p."}, "notes": ["Our DFT code projects the states on free atoms' orbitals, made orthogonal by Löwdin's method, and our own script averages over energy, so counts and shares are approximate.", "A shell's centre is the mean energy of the middle 80% of its filled states, over all its element's atoms, and its marks are the means around their 10% and 90% points. Its count includes its share of the bonds, so a formally empty shell has one too.", "What a shell has below the lowest energy that is counted, as in the 2s bands of N, O and F, is left out, so its count can be short.", "Energies are from the valence-band top, and states are counted down to −12 eV, or −17 for Cs 5p. A shell may have gaps between its marks, so its centre is a mean and needn't be a level. Weight in a distant band can pull a mark far out, and the centre too.", "The shares of the highest filled and the lowest empty state are means over any states that are degenerate with them. Those within 0.3 eV can differ, since a flatter band nearby can outweigh that state.", "The rest of the states lies in shells that aren't named, such as most elements' outer s, or in no orbital, as between the atoms. Most metals' empty p shells aren't projected on, so their neighbours' counts and shares take in part of that weight.", "The empty d shell of Cs isn't projected on, so the other atoms' shares take in part of that weight.", "These states are calculated without spin–orbit coupling, which would split Au 5d and Cs 5p.", "The remaining notes are on the crystal's structure and ground state.", "In our tests on compounds of Rh, Ir, Pd, Pt or Au with oxygen or a halogen, the gap in r²SCAN was typically 30 to 50% narrower than HSE06's, which may itself be too wide."], "structure": {"cell": {"a": 5.172, "b": 12.608, "c": 6.054}, "sites": [["Cs", "4c", 0, 0.1932, 0.25], ["Au", "4c", 0, 0.4978, 0.25], ["O", "8f", 0, 0.3953, 0.5044]], "relaxed_in": "r²SCAN", "starting_structure": "a calculated one from the Materials Project"}, "values": {"filled_shells": {"Cs 5p": {"electrons_per_atom": 5.9, "centre_eV": -7.75, "lower_mark_eV": -8.1, "upper_mark_eV": -6.7}, "Au 5d": {"electrons_per_atom": 8.8, "centre_eV": -4.16, "lower_mark_eV": -6.5, "upper_mark_eV": -1.3}, "O 2p": {"electrons_per_atom": 5.0, "centre_eV": -2.88, "lower_mark_eV": -6.4, "upper_mark_eV": -0.6}}, "shares_within_0.3_eV_of_the_valence_band_top_percent": {"O 2p": 71, "Au 5d": 26, "the rest": 3}, "shares_within_0.3_eV_of_the_conduction_band_bottom_percent": {"O 2p": 49, "Au 5d": 41, "the rest": 10}, "shares_of_the_highest_filled_state_percent": {"O 2p": 73, "Au 5d": 25, "the rest": 2}, "shares_of_the_lowest_empty_state_percent": {"O 2p": 45, "Au 5d": 40, "the rest": 15}}, "ground_state": {"method": "r²SCAN", "program": "our DFT code", "energy_above_hull_meV_per_atom": 0, "magnetic_order": "none"}, "notes_on_the_results": {"notes": ["The highest energy at which Cs 5p holds most of the states is −7.38 eV, and the next band begins 0.30 eV above that."]}, "run_times": {"this_property": ["Our DFT code, r²SCAN single point with density of states (8 atoms, 144 k-points, 1,296-point k-mesh for the density of states): 10 s on 16 vCPUs (AMD EPYC)."]}}